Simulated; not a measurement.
{"property": "adsorption energy", "adsorbate": "Hacac", "adsorbate_name": "acetylacetone (enol)", "adsorbate_formula": "C5H8O2", "surface": "bare CoSi₂(111), ending in a Si–Co–Si trilayer", "series": ["Adsorption of the β-diketones on bare CoSi₂(111), ending in a Si–Co–Si trilayer, changing the end groups", "Adsorption of Hacac on bare silicides and aluminides, changing the compound"], "definition": "The energy of the slab with one adsorbate, less those of the relaxed clean slab and the free adsorbate, so that a negative one means binding. It has no zero-point, thermal or spin–orbit term.", "method": "Plane-wave PAW DFT, with a dipole correction and Gaussian smearing of 0.2 eV, extrapolated to none. r²SCAN+rVV10 relaxed the slabs at a cutoff of 570 eV with a shifted 3×3 mesh. rev-vdW-DF2 and vdW-DF2 each relaxed the lowest structure and its references again, with no search of its own (so a looser form may be lower in it) and with the slab scaled to its own lattice, at 510 eV (570 for vdW-DF2). The free adsorbate is in a box, at Γ with 0.01 eV of smearing, relaxed from a conformer that the learned potential OrbMol chose. The DFT code's cutoffs are the middle of a smooth edge, and its single points have its search for lower electronic states. The slab's runs have no spin.", "slab": "The slab was cut from the bulk crystal, with 3 Si–Co–Si trilayers. The lowest is held at the bulk's places. Its cell has 54 Si and 27 Co, and one adsorbate on one side, which is 0.91 per nm².", "search": "The learned potential PET-MAD with D3 and another learned potential proposed poses from 240 starts and 48 further moves. DFT took a few steps in 10 trials, and went on to relax 4. The search was for the whole molecule, and didn't look for its reactions, whose products may lie much lower. Starts were put in contact, so a barrier may lie between the gas and a structure here.", "known_errors": "This sort of face wasn't checked against measurements. On others r²SCAN+rVV10 mostly bound small adsorbates too strongly, with mean errors of 23% for atoms, radicals and CO on bare metals, 31% for other molecules there and 41% on bare conducting compounds. Against the RPA on its own structures, on Cu, Ru, Mo and TiN, r²SCAN+rVV10 bound molecules more strongly by 0.42 eV on average (44%, in 38 cases), and atoms and radicals by 0.45 eV (12%, in 17). rev-vdW-DF2 did so by 21% and 13%. In 70 random cases, two searches that were at least as thorough as this one differed by over 0.05 eV in five (by up to 1.2 eV, or about 50%), and in a sixth only one of them found a minimum with the molecule whole. So a lower structure is missed in a few per cent or more. In 25 cases, 1.3 to 2 times the area moved the energy by 0.02 eV on average (1%), and 0.19 at most. On ten metallic faces two more held layers moved CO's and O's energies by 0.06 eV on average (2%), and by 0.13 at most.", "adsorption_energy_eV": {"r²SCAN+rVV10": -1.26, "rev-vdW-DF2": -0.94, "vdW-DF2": 0.04}, "agreement": "The functionals disagree on the sign, which is negative only in r²SCAN+rVV10 and rev-vdW-DF2. They span 1.30 eV, or 103% of r²SCAN+rVV10's value.", "in_r²SCAN+rVV10": {"geometry": {"about": "A bond here is a distance within 0.4 Å of the sum of two covalent radii, or 0.3 Å with H.", "binding": "1 of its O is bonded to 1 Si of the surface; 1 of its C is bonded to 1 Co of the surface; 1 of its C is bonded to 1 Si of the surface.", "bonds_to_the_surface": {"adsorbate O (which had bonds to 1 C) to surface Si": {"ang": [1.7], "bond_index_ICOBI": [0.63]}, "adsorbate C (which had bonds to 2 C and 1 O) to surface Co": {"ang": [2.08], "bond_index_ICOBI": [0.42]}, "adsorbate C (which had bonds to 2 C and 1 H) to surface Si": {"ang": [2.11], "bond_index_ICOBI": [0.51]}}, "height_of_its_lowest_C_over_the_outermost_Si_ang": 1.55, "its_most_changed_bonds_free_and_adsorbed_ang": {"C–O": [[1.254, 1.477], [1.312, 1.303]], "C–C": [[1.426, 1.509], [1.376, 1.412], [1.501, 1.518], [1.486, 1.48]], "O–H": [[1.036, 1.011]]}, "largest_move_in_the_slab_but_for_H_ang": {"Co": 0.17}, "shortest_distance_to_its_periodic_images_ang": 5.23}, "parts_of_the_energy_eV": {"straining_the_slab": 0.23, "straining_the_adsorbate": 2.97, "between_its_periodic_images_without_the_slab": -0.01, "joining_the_two_in_those_shapes": -4.45}, "rVV10's_term_within_the_whole_eV": -0.57, "bader_charges_e": {"net_on_the_adsorbate's_atoms": -1.04, "at_its_closest_bonds_before_and_after": {"adsorbate O (which had bonds to 1 C)": [-1.2, -1.34], "adsorbate C (which had bonds to 2 C and 1 O)": [0.91, 0.24], "surface Co": [-1.02, -0.79], "adsorbate C (which had bonds to 2 C and 1 H)": [-0.05, -0.4]}}, "dipole_of_the_free_adsorbate_debye": 3.12, "work_function_clean_and_covered_eV": [5.33, 4.22], "d_band_centre_of_the_clean_site_from_the_fermi_level_eV": {"Co": -1.28}, "other_relaxed_structures": [{"binding": "1 of its O is bonded to 1 Si of the surface; 1 of its C is bonded to 1 Si of the surface; 2 of its C are each bonded to 1 Co of the surface.", "closest_bonds": ["adsorbate O (which had bonds to 1 C) to surface Si, 1.71 Å", "adsorbate C (which had bonds to 2 C and 1 O) to surface Si, 1.98 Å"], "energy_from_the_same_zero_eV": -1.23}, {"binding": "1 of its O is bonded to 1 Si of the surface; 1 of its C is bonded to 1 Si of the surface; 1 of its O is bonded to 1 Co of the surface.", "closest_bonds": ["adsorbate O (which had bonds to 1 C) to surface Si, 1.71 Å", "adsorbate C (which had bonds to 2 C and 1 O) to surface Si, 1.98 Å"], "energy_from_the_same_zero_eV": -1.2}, {"binding": "1 of its O is bonded to 1 Si of the surface.", "closest_bonds": ["adsorbate O (which had bonds to 1 C) to surface Si, 1.77 Å"], "energy_from_the_same_zero_eV": -1.14}], "structure": {"about": "In Å, from the slab's nearest atom, with z along the outward normal.", "cell_ang": [[11.259, 0.0, 0.0], [-5.629, 9.75, 0.0], [0.0, 0.0, 29.0]], "adsorbate": ["C 1.11 2.05 2.48", "C 1.56 0.97 1.51", "O 0.53 -0.08 1.62", "C 2.93 0.45 1.87", "C 3.14 -0.76 2.57", "C 4.46 -1.15 3.11", "O 2.18 -1.62 2.76", "H 0.97 1.60 3.47", "H 0.17 2.49 2.16", "H 1.86 2.85 2.57", "H 3.63 1.23 2.12", "H 4.65 -2.20 2.90", "H 5.26 -0.54 2.69", "H 4.44 -1.03 4.20", "H 1.34 -1.22 2.36"], "nearest_atoms_of_the_slab": ["Si 0.00 0.00 0.00", "Co 1.85 1.24 -0.53", "Si 3.79 0.04 -0.02", "Si 1.90 3.43 -0.08", "Si -1.87 3.32 -0.03", "Co 0.02 -2.12 -0.82", "Si 1.90 -3.21 -0.13", "Si 5.63 -3.18 -0.03", "Co 0.01 4.41 -0.66", "Si 1.90 -0.95 -1.40", "Co 5.63 1.14 -0.67", "Co -1.84 1.14 -0.69", "Si 0.01 2.25 -1.44", "Si 7.52 0.08 0.00", "Si 5.66 3.31 0.00", "Co 3.77 -2.09 -0.74", "Si 3.76 2.23 -1.43"]}}, "as_the_other_functionals_relaxed_it": {"rev-vdW-DF2": {"lattice_longer_by_percent": 0.8, "bond_from_its_O_to_Si_ang": 1.72}, "vdW-DF2": {"lattice_longer_by_percent": 3.1, "binding": "1 of its O is bonded to 1 Si of the surface; 1 of its C is bonded to 1 Co of the surface.", "bond_from_its_O_to_Si_ang": 1.71}}, "orbital_levels_from_the_vacuum_eV": {"about": "An empty level within 1.2 eV of the vacuum is left out.", "r²SCAN+rVV10": {"free_adsorbate": {"highest_filled": -6.14, "lowest_empty": -2.11}}}, "runs_below": "They are those on the slab with its adsorbate, and any that ran out of memory. The references' had like inputs, and are left out with their warnings. The first steps were stopped after six on purpose, which the DFT code can call a failure.", "run_times": ["relaxations with a learned potential, and not DFT (96 atoms): 37 s on one shared H100.", "search for poses with the learned potential PET-MAD-S 1.6.0 and D3 (96 atoms): 1,666 s on 16 vCPUs (AMD EPYC).", "r²SCAN+rVV10 first steps from several poses in the DFT code, 3 runs (96 atoms): 703 to 1,663 s each on 8 vCPUs (AMD EPYC).", "r²SCAN+rVV10 relaxation, 4 runs (96 atoms): 366 to 794 s each on 8 vCPUs (AMD EPYC).", "r²SCAN+rVV10 single point, 4 runs (96 atoms): 652 to 1,012 s each on 8 vCPUs (Intel Xeon).", "rev-vdW-DF2 relaxation (96 atoms): 513 s on 8 vCPUs (AMD EPYC).", "rev-vdW-DF2 single point (96 atoms): 110 s on 8 vCPUs (AMD EPYC).", "vdW-DF2 relaxation (96 atoms): 1,661 s on 8 vCPUs (AMD EPYC).", "vdW-DF2 single point (96 atoms): 134 s on 8 vCPUs (AMD EPYC)."]}